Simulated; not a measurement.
{"formula": "Ni3Zn2P", "space_group": "R-3m", "property": "electric field gradients and quadrupole couplings", "method": {"name": "r²SCAN", "program": "our DFT code", "known_error": "In our tests on 74 crystals, 83 quadrupole couplings of various elements lay typically 10% from the measured ones, and within 25% four times in five, though small ones can be far off."}, "notes": ["The gradients are for atoms at rest. Vzz is the tensor's principal value of largest size. A coupling is the size of eQVzz/h, for the isotope's tabulated quadrupole moment Q (Stone, IAEA, INDC(NDS)-0833, 2021).", "The gradient at Ni is less sure than the known error says. In our repeats of gradients over 0.3 × 10²¹ V/m² that passed our other checks, our DFT code's and VASP's sizes differed by over a quarter at 17 of 48 sites of Ni and 12 of 44 of Ir, against 4% of all others."], "caution": "Some of these results are doubtful; see the notes after them.", "values": {"sites": {"Ni": {"Vzz_1e21_V_per_m2": 4.84, "asymmetry": 0.48, "isotope": "61Ni", "quadrupole_coupling_size_MHz": 19.0, "highest_NQR_line_MHz": 9.83}, "Zn": {"Vzz_1e21_V_per_m2": -5.12, "asymmetry": 0.0, "Vzz_axis": "along c (towards a neighbouring Zn)", "isotope": "67Zn", "quadrupole_coupling_size_MHz": 15.1, "highest_NQR_line_MHz": 4.53}, "P": {"Vzz_1e21_V_per_m2": -4.31, "asymmetry": 0.0}}}, "structure": {"cell": {"a": 4.91, "c": 10.178}, "sites": [["Ni", "9d", 0.5, 0, 0.5], ["Zn", "6c", 0, 0, 0.3773], ["P", "3a", 0, 0, 0]], "relaxed_in": "r²SCAN", "starting_structure": "a calculated one from the Alexandria database"}, "ground_state": {"method": "r²SCAN", "program": "our DFT code", "energy_above_hull_meV_per_atom": 45, "magnetic_order": "none"}, "notes_on_the_results": {"notes": ["At Ni and P, a coarser mesh of k-points may change the gradient by up to a quarter, or by 0.04 × 10²¹ V/m² where it is small."]}, "run_times": {"this_property": ["Our DFT code, r²SCAN single point with electric field gradients (6 atoms, 6,272 k-points): 14 s on 16 vCPUs (AMD EPYC).", "Our DFT code, r²SCAN single point with electric field gradients (6 atoms, 3,200 k-points): 27 s on 4 vCPUs (AMD EPYC).", "Together these used 5.5 vCPU-minutes."]}}